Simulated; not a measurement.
{"formula": "MgCuSi2As4", "space_group": "I-4", "property": "plasma frequency and Fermi velocity", "method": {"name": "r²SCAN", "program": "The DFT code and BoltzTraP2 26.3.1", "known_error": "In our tests on 28 metals, its plasma frequencies missed the measured ones by 13% in the median and were mostly too high, most of all in the magnets Fe and FeSn, at 1.7 and 2.6 times the measured."}, "notes": ["BoltzTraP2 interpolated the bands from 168 irreducible k-points. The sums over the Fermi surface are at 300 K, without spin–orbit coupling. The plasma frequency is Drude's, unscreened. All electrons are taken to have one mean free path λ, which isn't calculated. Correlations that make electrons heavier are left out."], "values": {"plasma_frequency_eV": 2.57, "rms_fermi_velocity_1e5_m_per_s": 2.83, "resistivity_times_mean_free_path_1e-16_ohm_m2": 23.5, "lowest_plasma_frequency_eV": 2.55, "highest_plasma_frequency_eV": 2.61, "resistivity_times_mean_free_path_along_best_axis_1e-16_ohm_m2": 23.2, "resistivity_times_mean_free_path_along_worst_axis_1e-16_ohm_m2": 24.2}, "structure": {"cell": {"a": 5.755, "c": 10.575}, "sites": [["Mg", "2a", 0, 0, 0], ["Cu", "2c", 0, 0.5, 0.25], ["Si", "2b", 0, 0, 0.5], ["Si", "2d", 0, 0.5, 0.75], ["As", "8g", 0.2315, 0.2354, 0.6331]], "relaxed_in": "r²SCAN", "starting_structure": "a calculated one from the Open Quantum Materials Database"}, "ground_state": {"method": "r²SCAN", "program": "dft", "energy_above_hull_meV_per_atom": 67, "magnetic_order": "none"}, "notes_on_the_results": {"notes": ["The plasma frequency is 2.55 eV in the ab plane and 2.61 along c, with a root mean square of 2.57. On their own k-mesh, these sums have 0.69 states per eV and atom at the Fermi level.", "The resistivity times λ is 23.2 × 10⁻¹⁶ Ω m² in the ab plane and 24.2 along c, with a harmonic mean of 23.5."]}, "run_times": {"this_property": ["r²SCAN single point with band energies (8 atoms, 245 k-points, bands at 67 k-points): 29 s on 4 vCPUs (Intel Xeon).", "r²SCAN single point with band energies, 2 runs (8 atoms, 245 k-points): 16 s (bands at 320 k-points) and 22 s (bands at 168 k-points) on 16 vCPUs (Intel Xeon).", "BoltzTraP2, band interpolation and Boltzmann transport, 2 runs (8 atoms, 3 bands): 2 s (67 irreducible k-points) and 2 s (168 irreducible k-points) on 4 vCPUs (AMD EPYC).", "Together these used 12 vCPU-minutes."]}}